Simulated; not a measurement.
{"material": "amorphous B₂O₃ on monolayer MoSe₂", "family": "amorphous insulators on monolayer channels", "design": {"channel": "MoSe2", "host": "B", "guest": null, "share": 0.2, "nitrogen": 0}, "what": "one periodic stack of amorphous B₂O₃ and monolayer MoSe₂, with two interfaces", "formula": "Mo12B62H8O97Se24", "method": "A stack is periodic, with one perfect trigonal prismatic sheet of 12 formula units between the two faces of a film of the insulator. The film was melted and quenched alone by the learned potential PET-MAD, with every mass set to 25 u, and four hydrogens on each face, which extra anions balance (two H₂O in an oxide). Restraints kept it within 21 Å, the anions apart, and each hydrogen on an anion near its face. That potential, with D3's dispersion, laid the sheet on the film and set the stack's height. Then r²SCAN+rVV10 relaxed its atoms for up to about eight steps at Γ, and r²SCAN at one other k-point lined up the sheet and the film's middle by the potentials at their atoms. The insulator's edges are medians over 6 cells of the glass alone, which PET-MAD quenched and r²SCAN relaxed. They are from PBE0 with 1/ε∞ of exact exchange, in one snapshot of PET-MAD's zero-point and 300 K vibrations. The sheet is cut from the 2H crystal, as r²SCAN+rVV10 relaxes that. Its edges are the free sheet's in HSE06, each moved as spin–orbit coupling moves r²SCAN's. The code is our DFT code, but for the crystal, the spin–orbit shifts and the glass's ε∞, which are VASP's.", "check_against_measurements": {"summary": "This method failed its check, against 20 barriers for holes by photoemission on MoS₂ and WS₂ of one or more layers. A change of insulator was 1.31 eV off (root mean square), where 0.5 was allowed and predicting no change gives 1.28. The values were 1.0 eV off, and the worst, one each of TiO₂ and ZnO, 2.5 eV. Three changes of channel on silica were 0.95 eV off, against 0.57. Six conduction edges by internal photoemission were from 0.4 eV too low to 1.4 eV too high. These figures are from before hydrogen was tethered to the anions in the melt. The channel's gap, which the barrier for electrons subtracts, is unchecked, as are the density, the permittivity and the bonds.", "properties": {}}, "caveats": ["The barriers rest on the dipoles of the film's faces, which the potential and the assumed amount of hydrogen set, and the standard errors leave that out. The potential feels no long-range field, and nothing keeps a film unpolarised. So a stack's barriers are for the film's middle, between faces whose own can differ by 2 eV. An insulator that is grown on a sheet may meet it quite differently, and its screening of the sheet's gap isn't included.", "A stack has a gap if r²SCAN gives it over 0.3 eV at its one k-point. The others are averaged in, and the mean is unsound if they are the majority.", "By our own rule, a cell is partly crystallised if its cations' strongest Bragg peak is over half a perfect crystal's. Glassy ones have 0.15 to 0.4 of it, and some lie between.", "The hybrid's gaps of these glasses can miss those of real films by about 2 eV either way. Silica's is 9.9 eV against a measured 8.9 (Afanas'ev and Stesmans, 2000).", "The quick quench leaves defects in some films, such as molecules of water, or silicon with under four anions."], "this_stack": {"electron_barrier_ev": 3.241, "hole_barrier_ev": 5.344, "r2scan_gap_at_one_k_point_ev": 2.007}, "mean_of_all_stacks": {"electron_barrier_ev": 3.11, "hole_barrier_ev": 5.475, "percent_with_a_gap": 100.0}, "partly_crystallised": false, "strongest_bragg_peak_of_the_cations": 0.136, "closest_pair_across_without_hydrogen": {"atoms": "Se–O", "angstrom": 3.16}, "hydrogens_on_no_anion": 0, "oxygens_with_two_or_more_hydrogens": 1, "quench_ps": 14.7, "structure_from_learned_potential": {"lattice_angstrom": [[11.46, 0.0, 0.0], [-5.73, 9.924, 0.0], [0.0, 0.0, 27.076]], "sites_fractional": [["Mo", 0.1594, 0.6482, 0.0593], ["Se", 0.8267, 0.3159, 0.9986], ["Se", 0.8245, 0.3137, 0.1211], ["Mo", 0.3256, 0.9811, 0.0581], ["Se", 0.9923, 0.6471, 0.9983], ["Se", 0.9936, 0.6493, 0.1204], ["Mo", 0.1586, 0.1476, 0.0595], ["Se", 0.8251, 0.8144, 0.9981], ["Se", 0.8265, 0.8152, 0.1206], ["Mo", 0.3254, 0.4812, 0.0598], ["Se", 0.9924, 0.1492, 0.9988], ["Se", 0.9921, 0.1479, 0.1207], ["Mo", 0.492, 0.8146, 0.0589], ["Se", 0.1592, 0.481, 0.9985], ["Se", 0.1592, 0.4824, 0.121], ["Mo", 0.4933, 0.3143, 0.0598], ["Se", 0.1581, 0.9816, 0.9977], ["Se", 0.1591, 0.9806, 0.1194], ["Mo", 0.6596, 0.648, 0.0596], ["Se", 0.3267, 0.3143, 0.9993], ["Se", 0.3254, 0.314, 0.1209], ["Mo", 0.8257, 0.9816, 0.0594], ["Se", 0.4922, 0.6468, 0.9984], ["Se", 0.4925, 0.6486, 0.1205], ["Mo", 0.6591, 0.1484, 0.0591], ["Se", 0.3255, 0.8137, 0.9974], ["Se", 0.3259, 0.8161, 0.1198], ["Mo", 0.827, 0.4815, 0.0602], ["Se", 0.4935, 0.1494, 0.9975], ["Se", 0.491, 0.1459, 0.1198], ["Mo", 0.9924, 0.8144, 0.0589], ["Se", 0.661, 0.4813, 0.9993], ["Se", 0.6594, 0.4815, 0.1211], ["Mo", 0.9922, 0.3153, 0.06], ["Se", 0.6595, 0.9816, 0.9979], ["Se", 0.658, 0.9814, 0.1199], ["B", 0.9021, 0.5402, 0.5003], ["O", 0.5591, 0.1148, 0.5528], ["B", 0.4474, 0.3635, 0.3171], ["O", 0.4921, 0.7841, 0.4772], ["B", 0.0767, 0.3264, 0.7887], ["O", 0.7663, 0.5546, 0.3123], ["B", 0.2039, 0.5609, 0.5174], ["O", 0.2419, 0.6902, 0.2999], ["O", 0.0787, 0.1028, 0.8837], ["B", 0.157, 0.6635, 0.7006], ["O", 0.5176, 0.3109, 0.2958], ["B", 0.527, 0.8222, 0.5901], ["O", 0.8268, 0.7893, 0.7444], ["B", 0.3476, 0.7742, 0.27], ["B", 0.335, 0.1125, 0.618], ["O", 0.8716, 0.3073, 0.3616], ["B", 0.9856, 0.6967, 0.8302], ["O", 0.0717, 0.4964, 0.3361], ["O", 0.7232, 0.7295, 0.3291], ["O", 0.4321, 0.0646, 0.3847], ["O", 0.2321, 0.3767, 0.4609], ["B", 0.7425, 0.7719, 0.4481], ["B", 0.7375, 0.5597, 0.4425], ["O", 0.2638, 0.3711, 0.897], ["B", 0.2219, 0.874, 0.8543], ["O", 0.8237, 0.0132, 0.5808], ["B", 0.6186, 0.1127, 0.5093], ["O", 0.1469, 0.3331, 0.6682], ["O", 0.1109, 0.8101, 0.2379], ["B", 0.9621, 0.6027, 0.7446], ["O", 0.2868, 0.5157, 0.3265], ["O", 0.0554, 0.703, 0.5978], ["O", 0.7721, 0.8942, 0.4286], ["O", 0.3862, 0.7182, 0.2331], ["B", 0.5723, 0.7595, 0.5082], ["O", 0.3969, 0.6355, 0.7725], ["O", 0.2757, 0.149, 0.5242], ["O", 0.0837, 0.9558, 0.5566], ["O", 0.8564, 0.6634, 0.8419], ["B", 0.6127, 0.9052, 0.7902], ["O", 0.7435, 0.2195, 0.4987], ["B", 0.7047, 0.5783, 0.6367], ["B", 0.3276, 0.7991, 0.6942], ["O", 0.5216, 0.8222, 0.8244], ["B", 0.4658, 0.3697, 0.6294], ["O", 0.5943, 0.4687, 0.6184], ["B", 0.9503, 0.0127, 0.8682], ["O", 0.5063, 0.7061, 0.3235], ["B", 0.7937, 0.1753, 0.3757], ["B", 0.855, 0.9858, 0.3948], ["O", 0.0265, 0.2553, 0.7464], ["O", 0.6876, 0.7107, 0.8712], ["B", 0.817, 0.7503, 0.8599], ["B", 0.5668, 0.9184, 0.6712], ["O", 0.2034, 0.0714, 0.6296], ["O", 0.5338, 0.0881, 0.854], ["O", 0.936, 0.0498, 0.2867], ["O", 0.6551, 0.0392, 0.7913], ["O", 0.1823, 0.6405, 0.5487], ["O", 0.8546, 0.1035, 0.3876], ["O", 0.4584, 0.8862, 0.5754], ["B", 0.3078, 0.5037, 0.7616], ["O", 0.4403, 0.24, 0.6233], ["O", 0.0029, 0.665, 0.5123], ["B", 0.813, 0.0699, 0.6845], ["O", 0.9972, 0.8544, 0.6323], ["B", 0.2037, 0.5691, 0.3212], ["O", 0.605, 0.4687, 0.4336], ["O", 0.7712, 0.1995, 0.8521], ["O", 0.913, 0.1953, 0.6711], ["O", 0.318, 0.8998, 0.8175], ["O", 0.6128, 0.2797, 0.4046], ["O", 0.3609, 0.0118, 0.603], ["B", 0.8809, 0.1823, 0.8451], ["B", 0.1476, 0.4216, 0.4455], ["O", 0.8128, 0.5102, 0.4632], ["B", 0.3073, 0.428, 0.5033], ["O", 0.3344, 0.4446, 0.7235], ["O", 0.0908, 0.7849, 0.8599], ["O", 0.2087, 0.1227, 0.4064], ["O", 0.1109, 0.9737, 0.4723], ["O", 0.6631, 0.8507, 0.7579], ["O", 0.5418, 0.1839, 0.2327], ["O", 0.6998, 0.6368, 0.6806], ["O", 0.7914, 0.6933, 0.4304], ["B", 0.4766, 0.886, 0.4598], ["O", 0.4745, 0.4904, 0.305], ["B", 0.4573, 0.6861, 0.8164], ["B", 0.0072, 0.3907, 0.3679], ["O", 0.9319, 0.5893, 0.2522], ["O", 0.6826, 0.0377, 0.6786], ["B", 0.194, 0.9397, 0.2361], ["B", 0.5615, 0.5988, 0.8746], ["O", 0.5365, 0.4877, 0.9002], ["B", 0.1756, 0.0033, 0.4276], ["O", 0.2107, 0.9133, 0.4093], ["O", 0.0015, 0.2874, 0.8311], ["B", 0.8062, 0.0009, 0.2717], ["B", 0.4018, 0.9974, 0.852], ["O", 0.4548, 0.6011, 0.8523], ["B", 0.6424, 0.779, 0.3152], ["O", 0.0122, 0.639, 0.7913], ["O", 0.5619, 0.8253, 0.6385], ["O", 0.7832, 0.0556, 0.2307], ["O", 0.6908, 0.9018, 0.2936], ["O", 0.8245, 0.6256, 0.6118], ["O", 0.0746, 0.3668, 0.4043], ["O", 0.3576, 0.2926, 0.3538], ["O", 0.5585, 0.0174, 0.4741], ["O", 0.3657, 0.3945, 0.6424], ["B", 0.008, 0.0466, 0.3266], ["B", 0.2819, 0.3907, 0.6783], ["O", 0.2943, 0.5207, 0.5311], ["O", 0.2711, 0.0606, 0.2304], ["B", 0.1584, 0.0288, 0.5172], ["B", 0.4599, 0.0057, 0.5779], ["B", 0.8597, 0.1321, 0.5746], ["B", 0.597, 0.2921, 0.2632], ["O", 0.2125, 0.8022, 0.7089], ["O", 0.6564, 0.1123, 0.373], ["O", 0.7351, 0.3758, 0.2594], ["O", 0.6607, 0.7257, 0.4885], ["B", 0.8061, 0.6887, 0.3113], ["O", 0.3777, 0.857, 0.426], ["B", 0.9892, 0.7235, 0.2608], ["O", 0.8503, 0.9833, 0.7048], ["B", 0.7791, 0.8761, 0.7347], ["O", 0.3047, 0.975, 0.8887], ["B", 0.8391, 0.3059, 0.5309], ["O", 0.8957, 0.2577, 0.5651], ["O", 0.3933, 0.3837, 0.5159], ["B", 0.5562, 0.3319, 0.4353], ["B", 0.65, 0.107, 0.8323], ["O", 0.4548, 0.9019, 0.6954], ["O", 0.9277, 0.7774, 0.2884], ["B", 0.0334, 0.2647, 0.6954], ["O", 0.9152, 0.8815, 0.8663], ["B", 0.0971, 0.9627, 0.6069], ["B", 0.3425, 0.9452, 0.4056], ["O", 0.8938, 0.4395, 0.5308], ["O", 0.2, 0.4392, 0.7931], ["B", 0.5676, 0.1514, 0.3882], ["O", 0.5609, 0.7536, 0.558], ["O", 0.4575, 0.2475, 0.4678], ["O", 0.8503, 0.5986, 0.7268], ["B", 0.3753, 0.2611, 0.5009], ["O", 0.3957, 0.9083, 0.2766], ["B", 0.0792, 0.6678, 0.5528], ["O", 0.9466, 0.9691, 0.3678], ["O", 0.1444, 0.1267, 0.323], ["O", 0.1342, 0.5149, 0.4733], ["O", 0.8637, 0.0568, 0.855], ["B", 0.811, 0.5028, 0.276], ["B", 0.9549, 0.7279, 0.6136], ["O", 0.2698, 0.6604, 0.6826], ["B", 0.2381, 0.1779, 0.3604], ["B", 0.7936, 0.6768, 0.7173], ["O", 0.0333, 0.5648, 0.7132], ["B", 0.4221, 0.5693, 0.319], ["H", 0.443, 0.1391, 0.2334], ["H", 0.4645, 0.7832, 0.2152], ["H", 0.4747, 0.9707, 0.2582], ["H", 0.8649, 0.1283, 0.2171], ["H", 0.1896, 0.2811, 0.8904], ["H", 0.2637, 0.4268, 0.8703], ["H", 0.4387, 0.4247, 0.9003], ["H", 0.1275, 0.0583, 0.8938]]}, "structure_after_r2scan": {"lattice_angstrom": [[11.46, 0.0, 0.0], [-5.73, 9.924, 0.0], [0.0, 0.0, 27.076]], "sites_fractional": [["Mo", 0.0916, 0.57, 0.0615], ["Se", 0.7582, 0.2368, 0.0004], ["Se", 0.7584, 0.2363, 0.1235], ["Mo", 0.2584, 0.9033, 0.0615], ["Se", 0.9242, 0.5693, 0.0002], ["Se", 0.9252, 0.5702, 0.123], ["Mo", 0.092, 0.0704, 0.0618], ["Se", 0.7574, 0.736, 0.0006], ["Se", 0.7587, 0.7368, 0.1235], ["Mo", 0.2585, 0.4033, 0.0619], ["Se", 0.9247, 0.0697, 0.0004], ["Se", 0.9252, 0.0705, 0.123], ["Mo", 0.4247, 0.7367, 0.062], ["Se", 0.0924, 0.4033, 0.0001], ["Se", 0.0917, 0.4037, 0.1231], ["Mo", 0.4249, 0.2361, 0.0623], ["Se", 0.0915, 0.9037, 0.0001], ["Se", 0.0912, 0.903, 0.1225], ["Mo", 0.5917, 0.5697, 0.0623], ["Se", 0.2591, 0.2368, 0.0007], ["Se", 0.2581, 0.2366, 0.1236], ["Mo", 0.758, 0.903, 0.0619], ["Se", 0.4257, 0.5705, 0.001], ["Se", 0.4246, 0.5699, 0.1236], ["Mo", 0.5919, 0.07, 0.0618], ["Se", 0.2586, 0.7367, 0.0001], ["Se", 0.2576, 0.7367, 0.1231], ["Mo", 0.7582, 0.4028, 0.0621], ["Se", 0.4257, 0.0705, 0.0004], ["Se", 0.4249, 0.069, 0.1231], ["Mo", 0.9245, 0.7364, 0.0615], ["Se", 0.5913, 0.4025, 0.0012], ["Se", 0.5918, 0.4027, 0.1239], ["Mo", 0.9251, 0.2372, 0.0616], ["Se", 0.5915, 0.903, 0.0004], ["Se", 0.5909, 0.9029, 0.1232], ["B", 0.9365, 0.5638, 0.4902], ["O", 0.5421, 0.1352, 0.5528], ["B", 0.4312, 0.3422, 0.3001], ["O", 0.5096, 0.8073, 0.485], ["B", 0.097, 0.3678, 0.7809], ["O", 0.7385, 0.5062, 0.3138], ["B", 0.2429, 0.6005, 0.5095], ["O", 0.2448, 0.6842, 0.3068], ["O", 0.1243, 0.1481, 0.8738], ["B", 0.1987, 0.7433, 0.6977], ["O", 0.4989, 0.3045, 0.2692], ["B", 0.5513, 0.8539, 0.5966], ["O", 0.8239, 0.8171, 0.7354], ["B", 0.3623, 0.7847, 0.2857], ["B", 0.3402, 0.1256, 0.623], ["O", 0.8664, 0.3114, 0.3689], ["B", 0.0199, 0.7308, 0.8267], ["O", 0.0683, 0.4963, 0.3433], ["O", 0.7046, 0.6864, 0.3311], ["O", 0.4327, 0.0783, 0.3947], ["O", 0.2355, 0.3809, 0.4652], ["B", 0.7508, 0.7893, 0.4525], ["B", 0.7534, 0.5781, 0.4435], ["O", 0.3095, 0.4106, 0.8985], ["B", 0.2547, 0.9064, 0.8526], ["O", 0.8258, 0.0279, 0.5756], ["B", 0.6192, 0.1428, 0.5134], ["O", 0.1937, 0.376, 0.6646], ["O", 0.0787, 0.7484, 0.2348], ["B", 0.9916, 0.6567, 0.7392], ["O", 0.2698, 0.4933, 0.3276], ["O", 0.0867, 0.7343, 0.5892], ["O", 0.7748, 0.9072, 0.4303], ["O", 0.4017, 0.7584, 0.2413], ["B", 0.5896, 0.7817, 0.5158], ["O", 0.4166, 0.6883, 0.7741], ["O", 0.291, 0.1597, 0.5287], ["O", 0.0841, 0.9801, 0.5587], ["O", 0.8924, 0.7018, 0.838], ["B", 0.6476, 0.9526, 0.785], ["O", 0.7335, 0.2648, 0.5051], ["B", 0.7324, 0.587, 0.6317], ["B", 0.3725, 0.8738, 0.6956], ["O", 0.5846, 0.8627, 0.8218], ["B", 0.4944, 0.3878, 0.6313], ["O", 0.6252, 0.4695, 0.6158], ["B", 0.9941, 0.0554, 0.862], ["O", 0.4929, 0.6748, 0.3305], ["B", 0.7881, 0.176, 0.3767], ["B", 0.8505, 0.9858, 0.392], ["O", 0.0529, 0.2946, 0.7384], ["O", 0.731, 0.7566, 0.8678], ["B", 0.8588, 0.7936, 0.856], ["B", 0.6082, 0.9756, 0.6725], ["O", 0.2082, 0.0872, 0.6321], ["O", 0.562, 0.1328, 0.8545], ["O", 0.9172, 0.0187, 0.2816], ["O", 0.6771, 0.0822, 0.7905], ["O", 0.2206, 0.6836, 0.5388], ["O", 0.8496, 0.1011, 0.3799], ["O", 0.4857, 0.9191, 0.5799], ["B", 0.3302, 0.5584, 0.7594], ["O", 0.4466, 0.2519, 0.6287], ["O", 0.0274, 0.6896, 0.5051], ["B", 0.852, 0.1138, 0.6729], ["O", 0.013, 0.8616, 0.6325], ["B", 0.1983, 0.5608, 0.326], ["O", 0.6193, 0.4844, 0.4398], ["O", 0.7992, 0.2281, 0.8545], ["O", 0.9612, 0.2341, 0.6593], ["O", 0.3664, 0.9069, 0.8313], ["O", 0.6196, 0.2939, 0.4068], ["O", 0.3649, 0.0223, 0.6101], ["B", 0.9101, 0.2165, 0.8423], ["B", 0.1631, 0.4363, 0.446], ["O", 0.8389, 0.532, 0.4562], ["B", 0.3204, 0.4432, 0.5047], ["O", 0.3707, 0.5067, 0.7225], ["O", 0.1251, 0.8133, 0.8572], ["O", 0.2018, 0.1298, 0.3988], ["O", 0.1074, 0.0287, 0.4744], ["O", 0.6843, 0.9141, 0.7424], ["O", 0.523, 0.1187, 0.2438], ["O", 0.7225, 0.6559, 0.6715], ["O", 0.7996, 0.7112, 0.4343], ["B", 0.494, 0.911, 0.4701], ["O", 0.4493, 0.4688, 0.2946], ["B", 0.501, 0.7285, 0.8134], ["B", 0.0026, 0.3914, 0.3749], ["O", 0.9071, 0.5317, 0.2567], ["O", 0.7261, 0.0971, 0.6703], ["B", 0.1679, 0.8759, 0.2336], ["B", 0.6076, 0.6416, 0.8709], ["O", 0.5863, 0.5376, 0.8999], ["B", 0.1752, 0.0323, 0.4319], ["O", 0.217, 0.9393, 0.4279], ["O", 0.0209, 0.323, 0.8226], ["B", 0.7816, 0.9643, 0.2743], ["B", 0.432, 0.0374, 0.8519], ["O", 0.501, 0.6337, 0.844], ["B", 0.629, 0.7448, 0.3214], ["O", 0.0467, 0.6802, 0.7853], ["O", 0.593, 0.8692, 0.6444], ["O", 0.7362, 0.0035, 0.2349], ["O", 0.6818, 0.8726, 0.3046], ["O", 0.8538, 0.6314, 0.6078], ["O", 0.066, 0.3647, 0.4123], ["O", 0.3545, 0.262, 0.3381], ["O", 0.5902, 0.0426, 0.4809], ["O", 0.4198, 0.4405, 0.6483], ["B", 0.9937, 0.0257, 0.3215], ["B", 0.326, 0.4395, 0.6789], ["O", 0.3202, 0.5489, 0.528], ["O", 0.2577, 0.9937, 0.2322], ["B", 0.1616, 0.0571, 0.5205], ["B", 0.4646, 0.0253, 0.5819], ["B", 0.8744, 0.1407, 0.558], ["B", 0.5754, 0.2455, 0.2613], ["O", 0.261, 0.8765, 0.7153], ["O", 0.6507, 0.1153, 0.3772], ["O", 0.7136, 0.3178, 0.2678], ["O", 0.6784, 0.7492, 0.4953], ["B", 0.7812, 0.6409, 0.3109], ["O", 0.3833, 0.8833, 0.4433], ["B", 0.9608, 0.6668, 0.2602], ["O", 0.8766, 0.0154, 0.6912], ["B", 0.7941, 0.9144, 0.7222], ["O", 0.3189, 0.0389, 0.8721], ["B", 0.8633, 0.3286, 0.5184], ["O", 0.925, 0.2609, 0.5391], ["O", 0.4017, 0.3956, 0.5198], ["B", 0.5683, 0.3477, 0.4392], ["B", 0.6774, 0.1449, 0.8339], ["O", 0.5011, 0.9733, 0.6965], ["O", 0.8998, 0.7253, 0.2857], ["B", 0.0733, 0.3047, 0.6879], ["O", 0.9604, 0.9242, 0.8594], ["B", 0.104, 0.9785, 0.6086], ["B", 0.3463, 0.9671, 0.4205], ["O", 0.9468, 0.4615, 0.5134], ["O", 0.2126, 0.4894, 0.7852], ["B", 0.5686, 0.1618, 0.3933], ["O", 0.5776, 0.7761, 0.5658], ["O", 0.4678, 0.2622, 0.4711], ["O", 0.8694, 0.6391, 0.728], ["B", 0.3872, 0.2742, 0.5054], ["O", 0.4192, 0.9049, 0.3092], ["B", 0.1115, 0.701, 0.544], ["O", 0.9359, 0.9594, 0.3651], ["O", 0.13, 0.1029, 0.3153], ["O", 0.1831, 0.5575, 0.4637], ["O", 0.9024, 0.0956, 0.852], ["B", 0.7864, 0.4491, 0.2806], ["B", 0.98, 0.7415, 0.6094], ["O", 0.3089, 0.7402, 0.6772], ["B", 0.2295, 0.1624, 0.3503], ["B", 0.8073, 0.7064, 0.7107], ["O", 0.0687, 0.6473, 0.7016], ["B", 0.4038, 0.5437, 0.318], ["H", 0.4248, 0.0756, 0.2387], ["H", 0.4846, 0.8326, 0.2288], ["H", 0.491, 0.9784, 0.291], ["H", 0.8075, 0.0718, 0.2151], ["H", 0.2355, 0.3222, 0.8897], ["H", 0.3127, 0.4712, 0.8731], ["H", 0.4899, 0.4701, 0.9005], ["H", 0.1804, 0.1078, 0.8791]]}, "definitions": "The barrier for holes is the channel's valence edge less the insulator's, and that for electrons is the insulator's conduction edge less the channel's. By our own rule, the glass's valence edge passes over one filled level for every 20 anions, which in oxides usually puts it 0.2 to 0.7 eV under the highest, and with nitrogen can put it further. Its conduction edge passes over up to as many empty levels that are spread over fewer than ten atoms.", "run_times": ["r²SCAN and HSE06 on the channel in our DFT code, 2 runs (3 to 12 atoms): 10 to 58 s each on 16 vCPUs (AMD EPYC).", "melt, quench and vibrations of the glass with PET-MAD, 6 runs (130 atoms): 1,594 to 1,760 s each on 4 vCPUs (Intel Xeon).", "r²SCAN relaxation of the glass in our DFT code, 6 runs (130 atoms): 505 to 1,236 s each on 16 vCPUs (AMD EPYC, Intel Xeon).", "levels of the glass in our DFT code, once with HSE06 and twice with dielectric-dependent PBE0, 6 runs (130 atoms): 222 to 370 s each on 16 vCPUs (AMD EPYC, Intel Xeon).", "melt and quench of the film with PET-MAD, 16 runs (167 atoms): 1,559 to 3,298 s each on 4 vCPUs (AMD EPYC, Intel Xeon).", "relaxation of the sheet on the film with PET-MAD and D3, 16 runs (203 atoms): 794 to 1,612 s each on 4 vCPUs (AMD EPYC).", "r²SCAN+rVV10 relaxation of the stack in our DFT code, 16 runs (203 atoms): 76 to 154 s each on 16 vCPUs (AMD EPYC, Intel Xeon)."]}